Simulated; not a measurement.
{"formula": "K2CdSb(SH)S3", "space_group": "P-1", "property": "relaxed structure and formation energy", "method": {"name": "r²SCAN+rVV10", "program": "dft", "known_error": "On compounds with a large volume per atom in our tests, it missed measured formation enthalpies by 0.06 eV per atom and volumes by 1.7% on average. Its competing phases and elements may have used any of our builds. Put on one zero, their energies agreed within 0.13 meV per atom in nine of ten, but about one magnetic run in fifty ended in another state."}, "notes": ["A learned potential took the relaxation's first steps, and DFT finished it. No distortion of lower symmetry was looked for, except any that an order of spins or orbitals brings, so the crystal may be unstable against one.", "The values with spin–orbit coupling rest on a further run, with no atom moved. All the others leave it out.", "The hull is built from a list of measured and predicted phases of these elements, in the same method. Most of those were relaxed by a learned potential and then loosely by DFT, which in a few left the potential's cell as it was.", "A label such as K1 counts that element's sites, in the structure's order.", "Our list of phases has no other structure of this formula, so none was compared.", "The gap in r²SCAN+rVV10 is typically 20 to 30% too narrow, by our tests."], "values": {"formation_energy_eV_per_atom": -0.878, "energy_above_hull_meV_per_atom": 0, "cohesive_energy_eV_per_atom": 3.17, "band_gap_eV": 3.06, "gap_is_direct": false, "least_direct_gap_eV": 3.08, "density_g_per_cm3": 3.2, "volume_Å3_per_atom": 25.49, "magnetic_order": "none", "formation_energy_with_spin_orbit_eV_per_atom": -0.875, "band_gap_with_spin_orbit_eV": 3.03, "least_direct_gap_with_spin_orbit_eV": 3.05, "dimensions_of_bonding": 3, "is_polar": false, "nearest_neighbours_Å": {"H–S": 1.35, "Sb–S": 2.42, "Cd–S": 2.52, "K–S": 3.21}, "neighbours": {"K1": "7 S at 3.21 to 3.42 Å", "K2": "7 S at 3.26 to 3.49 Å", "Cd": "4 S (1 at 2.52, 1 at 2.54 and 2 at 2.56 Å) [CdS₄ tetrahedron, angles 93 to 118°]", "Sb": "3 S (1 at 2.42, 1 at 2.43 and 1 at 2.45 Å) [SbS₃ trigonal pyramid]", "H": "1 S at 1.35 Å, facing 1 S at 2.96 Å (S–H···S 153°)", "S1 and S4": "1 Sb at 2.42 to 2.43 Å, 1 Cd at 2.56 Å (Sb–S–Cd 101 to 108°) and 4 K at 3.24 to 3.49 Å", "S2": "1 H at 1.35 Å, 1 Cd at 2.54 Å and 3 K (1 at 3.30, 1 at 3.31 and 1 at 3.42 Å)", "S3": "1 Sb at 2.45 Å, 1 Cd at 2.52 Å (Sb–S–Cd 94°) and 3 K (1 at 3.21, 1 at 3.26 and 1 at 3.28 Å)"}, "shortest_distances_of_other_pairs_Å": {"Cd–Sb": 3.64, "K–Sb": 3.69, "K–Cd": 3.94}, "lowest_mixture_of_other_formulas": [{"formula": "KSbS2", "space_group": "C2/c", "share_of_atoms": 0.444, "formation_energy_eV_per_atom": -0.869, "structure_is_from": "the Materials Project"}, {"formula": "KSH", "space_group": "P2_1/m", "share_of_atoms": 0.333, "formation_energy_eV_per_atom": -0.92, "structure_is_from": "the Materials Project"}, {"formula": "CdS", "space_group": "P6_3mc", "share_of_atoms": 0.222, "formation_energy_eV_per_atom": -0.786, "structure_is_from": "the Materials Project"}], "energy_above_that_mixture_meV_per_atom": -10}, "structure": {"cell": {"a": 7.195, "b": 7.477, "c": 8.756, "alpha": 77.16, "beta": 88.62, "gamma": 87.39}, "sites": [["K", "2i", 0.203, 0.1533, 0.0564], ["K", "2i", 0.2613, 0.8798, 0.5741], ["Cd", "2i", 0.2591, 0.6157, 0.2042], ["Sb", "2i", 0.2605, 0.3786, 0.6146], ["H", "2i", 0.3842, 0.6365, 0.8766], ["S", "2i", 0.0012, 0.1841, 0.7065], ["S", "2i", 0.2064, 0.602, 0.9217], ["S", "2i", 0.3133, 0.2923, 0.362], ["S", "2i", 0.4892, 0.1658, 0.7631]], "relaxed_in": "r²SCAN+rVV10", "before_relaxation": {"source": "a calculated one from the Open Quantum Materials Database", "space_group": "P-1", "cell": {"a": 7.288, "b": 7.599, "c": 8.819, "alpha": 77.5, "beta": 88.88, "gamma": 87.34}, "sites": [["K", "2i", 0.2035, 0.1544, 0.0596], ["K", "2i", 0.2634, 0.8781, 0.5763], ["Cd", "2i", 0.2586, 0.6182, 0.207], ["Sb", "2i", 0.2604, 0.3763, 0.62], ["H", "2i", 0.3886, 0.6221, 0.8837], ["S", "2i", 0.0028, 0.1813, 0.7074], ["S", "2i", 0.2094, 0.5961, 0.9238], ["S", "2i", 0.3163, 0.2979, 0.3647], ["S", "2i", 0.4881, 0.1634, 0.7662]]}}, "notes_on_the_results": {"notes": ["Through its 4 S, Cd shares corners with 3 Sb. Through its 3 S, Sb shares corners with 3 Cd. That count leaves out K.", "The formation energy is relative to bcc K, hcp Cd, rhombohedral Sb, H₂ molecules and orthorhombic S₈.", "No moments survive from a start with parallel spins.", "The band gap is indirect, from a point near k = (0, 0.3, 0.25) to the zone-boundary point k = (0, 0.5, 0). At their nearest, the two edges' k-points lie 0.28 Å⁻¹ apart. The least direct gap lies at the zone-boundary point k = (0, 0.5, 0). Here k is in the reciprocal axes of the conventional cell."]}, "run_times": {"relaxation_and_ground_state": ["The learned potential PET-MAD, first guess at the structure, which DFT may not use (18 atoms): 11 s on 4 vCPUs (AMD EPYC).", "r²SCAN+rVV10 single point, 2 runs (18 atoms): 16 s (90 k-points) and 17 s (24 k-points, spin-polarised) on 16 vCPUs.", "r²SCAN+rVV10 single point (18 atoms, 18 k-points): 11 s on 4 vCPUs (AMD EPYC).", "r²SCAN+rVV10 relaxation (18 atoms, 24 k-points, 8 steps): 14 s on 16 vCPUs (AMD EPYC).", "r²SCAN+rVV10 single point with band energies, 2 runs (18 atoms, 24 k-points): 12 s (bands at 61 k-points) and 18 s (bands at 107 k-points) on 16 vCPUs (AMD EPYC).", "r²SCAN+rVV10+SOC single point with band energies (18 atoms, 18 k-points, bands at 14 k-points): 18 s on 16 vCPUs (AMD EPYC).", "Together these used 27 vCPU-minutes."]}}